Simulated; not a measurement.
{"formula": "Ag3SnBr2F6", "space_group": "C2/m", "property": "electric field gradients and quadrupole couplings", "method": {"name": "r²SCAN", "program": "dft", "known_error": "In our tests on 74 crystals, none a known magnet or with a U, 83 quadrupole couplings lay typically 10% from the measured ones, but small ones can be far off, and in four salts with nearly degenerate d orbitals Fe's Mössbauer splittings were mostly 1.6 to 3 times too large."}, "notes": ["The gradients are for atoms at rest. Vzz is the tensor's principal value of largest size. A coupling is the size of eQVzz/h, for the isotope's tabulated quadrupole moment Q (Stone, IAEA, INDC(NDS)-0833, 2021). A site's number counts its element's sites in the structure's order.", "Spin–orbit coupling is left out, which can move the gradients at and beside Sn. In our tests it moved some heavy elements' by next to nothing, and Bi's in Bi₂Se₃ by over half.", "The gradients are those of the magnetic state, whose order, uneven filling of the orbitals or slight distortion can give a site a gradient or an asymmetry that the structure's symmetry forbids. Where it makes a site's atoms differ, the largest is given. An NQR line leaves out the hyperfine field of that order, which would split it.", "The remaining notes are on the crystal's structure and ground state.", "Without a U, r²SCAN can turn an insulating oxide or halide with moments into a metal.", "r²SCAN can give a metal moments that are too large, or that the real one lacks, and can choose the wrong order."], "caution": "Some of these results are doubtful; see the notes after them.", "structure": {"cell": {"a": 13.202, "b": 6.609, "c": 4.932, "beta": 88.42}, "sites": [["Ag", "2a", 0, 0, 0], ["Ag", "4f", 0.25, 0.25, 0.5], ["Sn", "2d", 0, 0.5, 0.5], ["Br", "4i", 0.1884, 0, 0.1377], ["F", "4i", 0.3714, 0, 0.7124], ["F", "8j", 0.0605, 0.2834, 0.723]], "relaxed_in": "r²SCAN", "starting_structure": "a calculated one from the Alexandria database"}, "values": {"sites": {"Ag1": {"Vzz_1e21_V_per_m2": 6.65, "asymmetry": 0.08}, "Ag2": {"Vzz_1e21_V_per_m2": -5.53, "asymmetry": 0.98}, "Sn": {"Vzz_1e21_V_per_m2": 4.16, "asymmetry": 0.61}, "Br": {"Vzz_1e21_V_per_m2": 24.9, "asymmetry": 0.4, "Vzz_axis": "at 45° to its shortest bond (to Ag)", "isotope": "79Br", "quadrupole_coupling_size_MHz": 186, "highest_NQR_line_MHz": 95.2}, "F1": {"Vzz_1e21_V_per_m2": 10.1, "asymmetry": 0.06}, "F2": {"Vzz_1e21_V_per_m2": 11.2, "asymmetry": 0.4}}}, "ground_state": {"method": "r²SCAN", "program": "dft", "energy_above_hull_meV_per_atom": 4, "magnetic_order": "ferromagnetic", "kind_of_order_is_decided_in_this_method": false}, "notes_on_the_results": {"notes": ["By Löwdin's projections, Br's p orbital along the axis of Vzz holds 1.67 electrons, and the two across it 1.85 each on average. These counts move charge from anions to cations, so they compare only between sites with like neighbours, and to about 0.03 electron. In our tests an imbalance of under 0.2 electron followed the gradient poorly.", "At Ag1, Ag2, Sn, F1 and F2, a coarser mesh of k-points may change the gradient by up to a quarter, or by 0.04 × 10²¹ V/m² where it is small.", "Where the asymmetry is near 1, Vzz's sign and axis say little.", "The remaining notes are on the crystal's structure and ground state.", "The magnetic order is undecided, since the lowest states are too close to rank with confidence.", "The ground state's Fermi level lies about 0.5 eV below a gap of about 2.0 eV, with 1 hole between them for every 12 atoms."]}, "run_times": {"this_property": ["r²SCAN single point with electric field gradients, 2 runs (12 atoms, spin-polarised): 77 s (400 k-points) and 2.7 min (896 k-points) on 16 vCPUs (Intel Xeon).", "r²SCAN single point (12 atoms, 480 k-points, spin-polarised): 2.1 min on 16 vCPUs (Intel Xeon).", "Together these used 98 vCPU-minutes."]}}